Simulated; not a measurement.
{"property": "formation energy and charge levels of a defect in a 2D semiconductor or insulator", "host": "monolayer ZrSe₂ (1T)", "formula": "ZrSe2", "defect": "S on a site of Se", "symbol": "S_Se", "series": ["Atoms on a site of Se, in monolayer ZrSe₂, with what is put in changing", "Monolayers with S on the site of an anion, with the host changing"], "method": "Plane-wave PAW DFT in our DFT code, on a free-standing monolayer that repeats only in its plane, with no symmetry and no vibrations. r²SCAN+rVV10 made 58 rough relaxations in a cell of 36 sites at one k-point, from different sites, remade bonds, random moves and net spins, and from the lowest neutral shapes among 120 relaxations in the learned potential PET-MAD and in another. r²SCAN+rVV10 relaxed the lowest few at each charge in the main cell of 108 sites at Γ, and HSE06, which has no dispersion here, relaxed the lowest few of those, and each charge's shape at the next. r²SCAN+rVV10 also tried HSE06's lowest. rev-vdW-DF2 relaxed only r²SCAN+rVV10's lowest, or failing that HSE06's. Each of these three functionals has its own lattice, which is held. Forces were brought under 0.025 eV/Å. The charges from −2 to +2 were tried. The screened hybrid is a single point on HSE06's structure. It is r²SCAN with a share of exact exchange that follows the sheet's calculated screening, from 7% at short range to 100% at long range. Spin–orbit coupling is only in the values that name it, which are single points with any moment along the normal. Each listed charge's lowest state in the main cell was tested by our DFT code's search for lower electronic states. A charged cell is corrected to a lone defect by our own form of the dielectric-slab correction (after Komsa and others, Phys. Rev. X 4, 031044), with r²SCAN+rVV10's static polarisabilities and the far atoms' potentials. The large cell has 192 sites.", "lab_check_and_known_error": "This kind missed its lab check for levels, sites and ionisation energies, and passed it for the type of doping. The levels were measured by tunnelling in Mo and W dichalcogenides on substrates, while these sheets are free, and are themselves uncertain by 0.1 to 0.35 eV. With spin–orbit shifts added, HSE06's one-electron levels missed 21 measured depths by 0.30 eV on average (14% of the gap, against a mark of 10%), mostly by being shallower, and ordered 87% of clearly different pairs rightly. Its charge transition levels missed 12 by 0.29 eV (15%), the screened hybrid's by 0.27 (14%), and both ordered only 55% rightly. HSE06 had the measured type of doping in 24 of 26 cases, and the site, shape or spin in 10 of 14, some of them measured on thicker crystals, and two hosts' ionisation energies missed by 3% on average. Before doubtful measurements were set aside those were 25 of 29, 10 of 15 and, for three hosts, 6%. No formation energy was checked against a measurement. In r²SCAN+rVV10, and mostly in Mo and W dichalcogenides, a cell about twice as large moved formation energies and levels by 0.02 eV on average (under 1% of the mean energy or gap), though a shallow carrier's can move by 0.2. In that functional VASP repeated 49 formation energies to 0.02 eV on average (0.7% of their mean size), and 99 levels to under 0.01 eV (0.3% of the gap). In 59 cases from across this kind, a search with three times the starts found an HSE06 state that was over 0.1 eV lower (4% of a typical gap) at 10 of 195 charges, by up to 0.85 eV, though at none in a Mo or W dichalcogenide.", "definitions": "A defect counts as named while its guests stay near their sites and no other atom leaves its own by most of a bond. Other defects of the same atoms, such as swaps, weren't searched in full. Charge transition levels are thermodynamic, between the lowest shapes and spins found at each charge, and include the weakly screened energy of charging a sheet in vacuum. Of the band gaps, only the screened hybrid's and G₀W₀'s have that energy too, so a level just beyond another method's edge (a negative depth) can be inside a free sheet's gap. The screened hybrid's depths can be a few tenths of an eV too large, as its gap is mostly wider than G₀W₀'s and lacks spin–orbit coupling. A substrate or a dielectric would narrow the gap, and make donors and acceptors shallower. A carrier spreads over the cell if its mean weight on the outer half of the atoms is over 60% of that on all. A charge that is only such a carrier isn't counted, and a method that doesn't hold a charge has no value for its levels. A defect that is positive at mid-gap acts as a donor, and one that is negative as an acceptor, while a neutral one may still be a deep trap. There two charges are given where a level lies within 0.1 eV, and a neutral defect's spread carrier counts as given up. The screening length is 2π times the in-plane polarisability. One-electron levels are Kohn–Sham eigenvalues above that method's valence band, aligned by the far atoms with no charge correction. They're among the ten bands on either side of the last filled one, less those that spread over the cell. Without spin or spin–orbit coupling each holds two electrons. HSE06's solid reservoirs have r²SCAN+rVV10's cells, which are scaled to its own minimum unless they hold layers, chains or molecules. In a limit that is rich in one of the host's elements, the monolayer sets the other's, and no further compound is considered. A method in which the monolayer is unstable against its elements has no such limits. Heights count from the bent sheet, and nearest atoms are in Å from the defect's middle, with z along the normal. Moments are Hirshfeld's. A small v is a vacancy.", "notes": ["In HSE06 the level to the charge +1 lies well inside the valence band, and isn't listed.", "At the charge -1, HSE06 didn't hold a further electron at the defect.", "At the charge -2, r²SCAN+rVV10 didn't hold a further electron at the defect."], "host_values": {"lattice_constants_Å": {"HSE06": [3.792], "r²SCAN+rVV10": [3.793], "rev-vdW-DF2": [3.777]}, "bonds_in_HSE06_Å": {"Zr–Se": [2.69]}, "band_gap_eV": {"HSE06": 1.21, "screened hybrid": 1.82, "r²SCAN+rVV10": 0.84, "rev-vdW-DF2": 0.46, "r²SCAN+rVV10 with spin–orbit coupling": 0.69, "G₀W₀ from r²SCAN, on HSE06's structure": 1.74}, "valence_band_from_the_vacuum_eV": {"HSE06": -6.18, "screened hybrid": -6.5, "r²SCAN+rVV10": -5.99, "rev-vdW-DF2": -5.76, "r²SCAN+rVV10 with spin–orbit coupling": -5.83}, "static_screening_length_in_r²SCAN+rVV10_Å": 169.1, "carriers_trapped_by_the_perfect_sheet": {"about": "In the same cells and methods, the sheet with no defect was searched for a pair of holes or of electrons that traps itself, from joined atoms and broken bonds, and in HSE06 for a single carrier, from a few distortions. A positive depth means that they are lower trapped than in the band, and a negative one that the state is metastable. No barrier to trapping was calculated, and none of this was checked against a measurement.", "states": [{"carriers": "two holes", "structure_in_HSE06": "Of the host's atoms, these have drawn together: Se–Se from 3.79 to 2.39 Å. Of the host's atoms, these have drawn apart: Se–Zr from 2.69 to 3.69 Å (×2). The sheet bends by 0.3 Å across the cell.", "transition": "(+2/0)", "above_the_valence_band_eV": {"HSE06": -0.48, "screened hybrid": -0.25, "r²SCAN+rVV10": -0.73}}]}, "formation_energy_eV_per_formula_unit": {"HSE06": -4.71, "r²SCAN+rVV10": -4.49, "rev-vdW-DF2": -3.9}}, "formation_energy_when_neutral_eV": {"from α-S and solid Se (P3_121)": {"HSE06": -0.3, "r²SCAN+rVV10": -0.36, "rev-vdW-DF2": -0.42, "r²SCAN+rVV10 in the large cell": -0.35}, "on the two limits": "They are lower bounds, since a guest's own compounds with the host's elements may form first, which can raise them by several eV.", "Zr-rich, with S from α-S": {"HSE06": -2.65, "r²SCAN+rVV10": -2.6, "rev-vdW-DF2": -2.36}, "Se-rich, with S from α-S": {"HSE06": -0.3, "r²SCAN+rVV10": -0.36, "rev-vdW-DF2": -0.42}}, "charge_with_the_Fermi_level_at_mid_gap": {"HSE06": "0", "screened hybrid": "0", "r²SCAN+rVV10": "0", "rev-vdW-DF2": "0"}, "charges_stable_within_the_gap": {"HSE06": [0], "screened hybrid": [0]}, "charge_transition_levels": [{"transition": "(+2/0)", "from_the_vacuum_eV": {"HSE06": -6.66, "screened hybrid": -6.75, "r²SCAN+rVV10": -6.73, "r²SCAN+rVV10 with spin–orbit coupling": -6.72, "r²SCAN+rVV10 in the large cell": -6.78}, "above_the_valence_band_eV": {"HSE06": -0.48, "screened hybrid": -0.26, "r²SCAN+rVV10": -0.74, "r²SCAN+rVV10 with spin–orbit coupling": -0.88, "r²SCAN+rVV10 in the large cell": -0.79}, "below_the_conduction_band_eV": {"HSE06": 1.69, "screened hybrid": 2.08, "r²SCAN+rVV10": 1.58, "r²SCAN+rVV10 with spin–orbit coupling": 1.57, "r²SCAN+rVV10 in the large cell": 1.63}, "notes_on_the_results": {"caution": ["In HSE06 and the screened hybrid the perfect sheet's own level for trapped holes is deeper than this one or within 0.2 eV of it, so in this step the defect holds them little better, if at all."]}}], "agreement_of_the_methods": "HSE06, r²SCAN+rVV10 and rev-vdW-DF2 agree on the sign of the formation energy from the elements, and span 0.12 eV, or 29% of the largest. HSE06, screened hybrid, r²SCAN+rVV10 and rev-vdW-DF2 agree on its charge at mid-gap. From the vacuum, the 3 functionals' (+2/0) levels span 0.09 eV, or 7% of HSE06's gap.", "states": [{"charge": 2, "method": "HSE06", "net_spin_μB": 0, "structure": "One S lies 0.14 Å inwards and 0.09 Å sideways from a site of Se, with 3 Zr at 2.55 and 2.58 (×2) Å. Of the host's atoms, these have drawn together: Se–Se from 3.79 to 2.39 Å. Of the host's atoms, these have drawn apart: Se–Zr from 2.69 to 3.72 Å and Se–Zr from 2.69 to 3.73 Å. The sheet bends by 0.3 Å across the cell.", "Bader_charges_e": ["S -1.14"], "one_electron_levels_in_the_gap_eV": {"HSE06": [], "r²SCAN+rVV10 with spin–orbit coupling": []}, "charge_correction_eV": 1.62, "nearest_atoms": ["S 0.00 0.00 1.58", "Zr 1.99 1.15 0.47", "Zr -0.07 -2.15 0.18", "Zr -1.90 1.02 0.18", "Se 0.27 1.53 -1.63", "Se 1.46 -0.53 -1.63", "Se -1.78 3.27 1.59", "Se 1.94 -3.18 1.59", "Se -1.95 -1.13 -1.44", "Se -1.89 -3.28 1.67", "Se -3.79 0.00 1.68", "Se 3.89 -0.04 1.79", "Se 1.91 3.39 1.79"]}, {"charge": 0, "method": "HSE06", "net_spin_μB": 0, "structure": "One S lies 0.21 Å inwards from a site of Se, with 3 Zr at 2.56 Å.", "Bader_charges_e": ["S -1.14"], "one_electron_levels_in_the_gap_eV": {"HSE06": [], "r²SCAN+rVV10 with spin–orbit coupling": []}, "nearest_atoms": ["S 0.00 0.00 1.33", "Zr 0.00 -2.16 -0.03", "Zr 1.87 1.09 -0.03", "Zr -1.88 1.09 -0.02", "Se 0.00 2.21 -1.60", "Se -1.91 -1.10 -1.60", "Se 1.91 -1.10 -1.61", "Se 1.89 3.26 1.54", "Se -1.89 3.27 1.55", "Se -3.77 0.00 1.55", "Se 3.77 0.00 1.54", "Se -1.88 -3.27 1.54", "Se 1.88 -3.27 1.53"], "next_states_found": [{"higher_by_eV": {"HSE06": 2.78}, "net_spin_μB": 2, "structure": "One S lies 0.16 Å inwards and 0.08 Å sideways from a site of Se, with 3 Zr at 2.56 (×2) and 2.58 Å. Of the host's atoms, these have drawn together: Se–Se from 3.79 to 2.39 Å. Of the host's atoms, these have drawn apart: Se–Zr from 2.69 to 3.73 Å and Se–Zr from 2.69 to 3.74 Å. The sheet bends by 0.2 Å across the cell."}]}], "run_times": ["r²SCAN+rVV10 single point in our DFT code (36 atoms): 15 s on 4 vCPUs (AMD EPYC).", "r²SCAN+rVV10 rough relaxations of the search, up to eight in turn, in our DFT code, 14 runs (36 atoms): 34 to 737 s each on 4 vCPUs (AMD EPYC, Intel Xeon).", "relaxations with a learned potential, and not DFT (36 atoms): 9 s on one shared H100.", "relaxations with the learned potential PET-MAD, and not DFT (36 atoms): 68 s on 16 vCPUs (AMD EPYC).", "r²SCAN+rVV10 single point in our DFT code, 4 runs (108 atoms): 42 to 78 s each on 16 vCPUs (AMD EPYC, Intel Xeon).", "r²SCAN+rVV10 relaxation in our DFT code, 8 runs (108 atoms): 101 to 324 s each on 16 vCPUs (AMD EPYC, Intel Xeon).", "HSE06 single point in our DFT code (108 atoms): 16 s on one H200.", "HSE06 relaxation in our DFT code, 3 runs (108 atoms): 238 to 1,488 s each on 16 vCPUs (AMD EPYC).", "HSE06 relaxation in our DFT code (108 atoms): 13 s on one H200.", "HSE06 relaxation in our DFT code (108 atoms): 24 s on one H100.", "HSE06 search for a lower electronic state in our DFT code, in which at least one calculation stopped for want of memory (108 atoms): 1,765 s on 16 vCPUs (Intel Xeon).", "HSE06 search for a lower electronic state in our DFT code (108 atoms): 1,028 s on 60 vCPUs (Intel Xeon).", "r²SCAN+rVV10 search for a lower electronic state in our DFT code, 2 runs (108 atoms): 303 to 399 s each on 16 vCPUs (Intel Xeon).", "screened hybrid single point in our DFT code (108 atoms): 32 s on one H200.", "screened hybrid single point with a search for a lower electronic state in our DFT code (108 atoms): 1,673 s on 32 vCPUs (Intel Xeon).", "rev-vdW-DF2 single point in our DFT code (108 atoms): 57 s on 16 vCPUs (AMD EPYC).", "rev-vdW-DF2 relaxation with a search for a lower electronic state in our DFT code, 2 runs (108 atoms): 124 to 156 s each on 16 vCPUs (AMD EPYC, Intel Xeon).", "r²SCAN+rVV10 spin–orbit single point in our DFT code (108 atoms): 15 s on one H200.", "r²SCAN+rVV10 spin–orbit single point with a search for a lower electronic state in our DFT code (108 atoms): 553 s on 32 vCPUs (Intel Xeon).", "r²SCAN+rVV10 single point in our DFT code (192 atoms): 14 s on one H200.", "r²SCAN+rVV10 relaxation in our DFT code (192 atoms): 436 s on 32 vCPUs (Intel Xeon).", "HSE06 search for a lower electronic state in our DFT code (108 atoms): 49 s on one H200.", "screened hybrid single point with a search for a lower electronic state in our DFT code (108 atoms): 52 s on one H200.", "r²SCAN+rVV10 spin–orbit single point with a search for a lower electronic state in our DFT code (108 atoms): 20 s on one H200.", "r²SCAN+rVV10 relaxation in our DFT code (192 atoms): 12 s on one H200."]}